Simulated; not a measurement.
{"formula": "RbGeVTe3", "space_group": "P2_1/m", "property": "refractive index and optical absorption", "method": {"name": "r²SCAN+rVV10 by independent particles, moved to HSE06's gap, without excitons, local fields, phonons or spin–orbit coupling", "program": "dft", "known_error": "We have no test on magnets, and in our tests on 54 other crystals with direct gaps over 1.2 eV, it missed the refractive index measured below the gap by 3% on average."}, "notes": ["In a magnet one shift for all transitions is crude, and those within an ion's own shell, which colour many such crystals, are missing. If p, d or f levels of Te form a band edge, spin–orbit coupling mixes them, which can brighten a weak or forbidden transition, though not one that parity forbids, and can shrink the spread between polarisations.", "HSE06 can open a false gap in a magnetic chalcogenide, pnictide or intermetallic compound of V, Cr, Fe, Co or Ni that is really a metal, or make a real gap far too wide: in one of our tests three times the measured one.", "The onsets share the error of HSE06's gap. In our tests on 44 magnetic insulators of 3d metals, HSE06 missed the measured gap, mostly an edge of absorption, by 0.7 eV on average, and was usually too wide.", "Coordinates of k are in the reciprocal axes of the conventional cell.", "The remaining notes are on the crystal's structure and ground state.", "r²SCAN+rVV10 can choose the wrong magnetic order, or give one to a crystal that really has none."], "caution": "Some of these results are doubtful; see the notes after them.", "structure": {"cell": {"a": 9.137, "b": 4.067, "c": 11.12, "beta": 113.21}, "sites": [["Rb", "2e", 0.0656, 0.25, 0.2776], ["Ge", "2e", 0.4323, 0.25, 0.5493], ["V", "2e", 0.5243, 0.25, 0.1319], ["Te", "2e", 0.2864, 0.25, 0.8978], ["Te", "2e", 0.6404, 0.25, 0.7943], ["Te", "2e", 0.7484, 0.25, 0.4063]], "relaxed_in": "r²SCAN+rVV10", "starting_structure": "a calculated one from the Alexandria database"}, "values": {"refractive_index_at_long_wavelengths": 3.46, "electronic_permittivity": 12.0, "refractive_index_at_589_nm": 3.22, "refractive_index_at_589_nm_by_polarisation": {"along b": 2.92, "at 35° from a": 3.19, "at 12° from c": 3.69}, "birefringence_at_long_wavelengths": 1.189, "birefringence_at_589_nm": 0.776, "abbe_number": null, "onset_of_direct_absorption_at_1_per_μm_eV": 0.7, "onset_above_band_gap_eV": 0.26, "onset_of_direct_absorption_at_10_per_μm_eV": 1.31, "direct_absorption_at_589_nm_per_μm": 22, "efficiency_of_an_ideal_solar_cell_0.5_μm_thick_by_direct_absorption_percent": 10.1}, "ground_state": {"method": "r²SCAN+rVV10", "program": "dft", "energy_above_hull_meV_per_atom": 42, "magnetic_order": "ferromagnetic", "kind_of_order_is_decided_in_this_method": false}, "notes_on_the_results": {"notes": ["Every transition is moved up by 0.26 eV, which makes the least direct gap 0.69 eV, as in HSE06. The band gap in HSE06 is 0.44 eV, and without a phonon or the flip of a spin nothing is absorbed between the two.", "The transition across r²SCAN+rVV10's least direct gap, at a point near k = (0.5, 0.11, 0), is weak: its Kane energy 2|p|²/m is 0.06 eV, as a mean over polarisations. The first transition at that point whose mean Kane energy is 1 eV or more lies 0.73 eV higher.", "Some polarisation reaches 1 per μm at 0.69 eV, and at 1.22 eV all of them do, a spread of 0.53 eV. The first polarisation lies at 6° from c and the last nearly perpendicular to the bc plane, 90° apart.", "Up to 8 eV, the mean ε₂, smoothed by 0.1 eV, has peaks of 2.2 at 0.8 eV, 8.9 at 1.6 eV and 12 at 3.6 eV.", "Light of 589 nm lies above the direct gap, so the index there is the real part of a complex one, which we haven't tested and which can change fast with the wavelength. The mean index rises by 0.0041 from 656 to 486 nm, for an Abbe number of 539.4, which doesn't count, since the crystal absorbs at or near those wavelengths.", "Sunlight (AM1.5G) offers 66.8 mA/cm² above the band gap of 0.44 eV, of which a film 500 nm thick on a mirror, with no reflection at its front, absorbs 58.1 by direct transitions. With only the radiative loss of a perfect absorber with that gap, a film's efficiency would be 10.1%.", "The remaining notes are on the crystal's structure and ground state.", "The magnetic order is undecided, since the lowest states are too close to rank with confidence.", "Calculated moments can open a gap as narrow as this crystal's in one that is really a metal, as r²SCAN's do in TaSe₂, though a real gap may also be wider."]}, "run_times": {"this_property": ["HSE06 single point with band energies, 6 runs (12 atoms, 18 k-points, spin-polarised): from 25 s (bands at 7 k-points) to 1.7 min (bands at 9 k-points) on 16 vCPUs, summing to 6.6 min.", "PBEsol+U single point, 2 runs (12 atoms, 12 k-points, spin-polarised): 25 to 29 s each on 4 vCPUs (Intel Xeon).", "PBEsol+U search for the lowest filling of the orbitals (12 atoms, 12 k-points, spin-polarised, light settings): 5.7 min on 4 vCPUs (Intel Xeon).", "r²SCAN+rVV10 single point with independent-particle optics (12 atoms, 120 k-points, 60-point k-mesh for the optics, 163 bands, k·p interpolation between the k-points, spin-polarised): 32 s on 16 vCPUs (AMD EPYC).", "r²SCAN+rVV10 single point with independent-particle optics (12 atoms, 120 k-points, 1 k-point for the optics, 27 empty bands, spin-polarised): 28 s on 16 vCPUs (AMD EPYC).", "Together these used 2.5 vCPU-hours."]}}